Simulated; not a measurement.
{"formula": "Ca4Bi2O", "space_group": "I4/mmm", "property": "point defect", "of": {"defect": "interstitial O"}, "method": {"name": "DD-RSH-CAM supercell at one k-point, with the atoms held where r²SCAN+rVV10 left them after a search in PBEsol, and corrected for its size", "program": "VASP 6.6.1, with our DFT code for the band gap and the permittivities, and pydefect 0.10.1 for the correction", "known_error": "This sort of defect wasn't checked systematically, but donors' levels deeper than 0.1 eV were 0.4 eV from measured ones on average, and anion vacancies' 0.2 eV."}, "notes": ["Charges from 0 to −2 were calculated, in a supercell of 49 atoms whose images lie 10.5 Å apart. There, at one mean-value k-point, away from Γ, VASP relaxed nine defect structures with PBEsol, and then, with r²SCAN+rVV10, the best at each charge that the defect held. A relaxation stops, often at its first step in the second functional, once it is predicted to gain under 4 meV more in the first or 8 meV in the second, and that gain is counted. One that runs out of steps may have up to 50 meV left. The size correction (after Kumagai and Oba) uses a static permittivity of 18 to 44 by axis.", "Only its likeliest places were calculated, so a lower one may have been missed. Only the nearest neighbours are listed, so longer bonds may be left out.", "In our tests on nine oxides of Zn, Cd or main-group metals, DD-RSH-CAM's gap was always wider than the measured one, by 0.7 eV on average. So this gap may be too wide, and levels may lie nearer one edge or both than is given.", "The remaining notes are on the crystal's structure and ground state.", "Without spin–orbit coupling, the gap in r²SCAN+rVV10 of a compound of Pb, Bi or Po can be far wider than the real one, as it is in PbTe and Bi₂Te₃.", "With spin–orbit coupling a gap in r²SCAN+rVV10 is usually too narrow, so it needn't be nearer the real one than the gap without."], "values": {"host_band_gap_eV": 1.55, "stable_charges": [0, -2], "further_charges_may_be_stable": true, "transition_levels": [{"charges": "0/-2", "above_valence_band_eV": 0.63, "below_conduction_band_eV": 0.92}]}, "structure": {"cell": {"a": 4.715, "c": 16.432}, "sites": [["Ca", "4c", 0, 0.5, 0], ["Ca", "4e", 0, 0, 0.1632], ["Bi", "4e", 0, 0, 0.3594], ["O", "2a", 0, 0, 0]], "relaxed_in": "r²SCAN+rVV10", "starting_structure": "a calculated one from the Materials Project"}, "ground_state": {"method": "r²SCAN+rVV10", "program": "our DFT code", "energy_above_hull_meV_per_atom": 0, "magnetic_order": "none"}, "notes_on_the_results": {"notes": ["VASP then ran DD-RSH-CAM on three of the defect's structures and on the perfect cell, with the atoms held. Those are the states that were stable in r²SCAN or might become so, and the hybrid hasn't tested any other charge. The valence-band top is the perfect cell's highest level, moved by r²SCAN's step from its k-point to the true top, and the gap of 1.5 eV is DD-RSH-CAM's by our DFT code. These values leave out spin–orbit coupling, which narrows the ground state's gap by 0.52 eV. DD-RSH-CAM's share of exact exchange falls from 100% at short range to 12% at long range, which is the inverse of the crystal's electronic permittivity, and is half way between at 0.4 Å.", "As the Fermi level rises through the gap, the defect's charge goes from 0 to −2. (0/−2) lies 0.63 eV above the valence-band top and 0.92 eV below the conduction-band bottom. It takes more than one electron at once (negative U), and there the charge −1 lies 0.58 eV higher. No positive state was found to be stable in the gap.", "Counting from the valence-band top, the study from r²SCAN+rVV10's energies, in HSE06's gap of 1.4 eV, has (0/−2) at 0.50 eV. That puts (0/−2) 0.93 eV below HSE06's conduction-band bottom.", "At a charge of −2, it has 4 Ca at 2.23 Å. At a charge of 0, it has 1 Bi at 2.17 Å and 3 Ca at 2.20 to 2.23 Å.", "No run was made at a positive charge, since the search stops where PBEsol shows no level of the defect's own for more holes, so such a state isn't ruled out."]}, "run_times": {"this_property": ["Our DFT code, r²SCAN DFPT permittivity and Born charges with their ground state (7 atoms, 147 k-points, 1,176-point k-mesh for the density and further k-points of its own for the field's response): 1.7 min on 16 vCPUs (AMD EPYC).", "Our DFT code, RPA@r²SCAN dielectric matrix at one q-point with its ground state (7 atoms, 9 k-points, 762 empty bands, 150 eV screening cutoff): 11 s on 16 vCPUs (AMD EPYC).", "Our DFT code, DD-RSH-CAM single point (7 atoms, 147 k-points): 66 s on 16 vCPUs (AMD EPYC).", "Our DFT code, DD-RSH-CAM's screened stand-in single point with band energies (7 atoms, 147 k-points, bands at 3 k-points): 95 s on 16 vCPUs (AMD EPYC).", "Our DFT code, r²SCAN single point, 2 runs (7 atoms): 5 s (75 k-points) and 6 s (243 k-points) on 4 vCPUs (AMD EPYC).", "Our DFT code, r²SCAN single point with band energies, 4 runs (7 atoms): from 5 s (75 k-points, bands at 12 k-points) to 8 s (75 k-points, bands at 39 k-points) on 4 vCPUs (AMD EPYC), summing to 25 s.", "Our DFT code, HSE06 single point with band energies (7 atoms, 147 k-points, bands at 3 k-points): 61 s on 16 vCPUs (AMD EPYC).", "Our DFT code, r²SCAN DFPT Γ-point phonons, permittivity and Born charges with their ground state (7 atoms, 147 k-points, 1,176-point k-mesh for the density and further k-points of its own for the field's response): 82 s on 16 vCPUs (AMD EPYC).", "Our DFT code, r²SCAN DFPT Γ-point phonons with their ground state (7 atoms, 512 k-points): 41 s on 16 vCPUs (AMD EPYC).", "pydefect, finite-size charge corrections, 8 runs: 2 to 4 s each on 4 vCPUs, summing to 21 s.", "Its runs, timed or not, include those on the perfect crystal, and the semilocal search for the defect's structures."]}}